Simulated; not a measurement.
{"fragment": "SiHCl2", "formula": "SiHCl2", "covered_by": "PF3*, 7 in the cell, or 4.4 a nm²", "face": "IrSi(011)", "about": "Part of a network of reactions for the thermal atomic layer deposition of IrSi on itself. The slab was cut from the crystal at rev-vdW-DF2's lattice (a = 5.556, b = 3.295, c = 6.265 Å), and is 7.4 Å thick, with its lowest 50% of atoms held and Si outermost. In rev-vdW-DF2 it had the lowest surface energy, by only 1 to 3%, of 38 endings of 9 low-index faces that aren't polar, each in its smallest cell, at chemical potentials midway between those of the film's equilibria with its two neighbouring solids. In rev-vdW-DF2's tests of this slab with Cl, CO and an adatom, a finer k-mesh than the energies' moved an energy of adsorption by up to 0.03 eV (1.6%), and more held layers by 0.07 eV (4.1%), where the percentages are of those energies' mean size.", "method": "Plane-wave PAW DFT in our DFT code. rev-vdW-DF2 made the structures and vibrations, from starts that learned potentials proposed, and r²SCAN+rVV10, optB88-vdW and RPBE are single points on those structures. optB88-vdW is close kin to rev-vdW-DF2, so their agreement shows little. RPBE has no dispersion, so it binds large fragments too weakly, to the slab and to each other. A star marks what is adsorbed. Energies are electronic, with no zero-point energy unless they say so. PET-MAD ran with D3 dispersion. The slab is Ir48Si48, with its lowest 48 atoms held, in a cell of 1.57 nm² by 25 Å, with a dipole correction. Its k-mesh is 2×2 shifted for structures and 2×2 shifted for energies, which are extrapolated from a Gaussian smearing of 0.2 eV. Each energy had a search for lower electronic states. rev-vdW-DF2's also tested for a magnet, and the other methods have spin only where it found one. In a bond or a structure the slab's atoms are marked (s) and the layer's (l), and z is from the slab's highest atom under the layer alone. Atoms count as bonded within 1.22 times the sum of their covalent radii plus 0.1 Å, and hollows of different stacking aren't told apart. Wavenumbers are with the slab held still, so by the reduced mass the stretch of a bond to one of its atoms is too low, by up to about half where that atom is much the lighter. The layer is held still too, so the stretch of a heavy atom's bond to one of its light atoms can be several times too low. The layer's copies are spectators, and whatever the equation names is added to them. Every structure has that same count, which stay whole on the slab but are arranged anew, and its energy is taken against the layer alone, as its own search arranged it, which needn't be the lowest way. What is added can squeeze the spectators into the rest of a small cell, which can cost more than on a wide face at this coverage. Only a metal atom that is added, bare or in a complex, may bond to spectators, and not if one of its ligands is their like. Any other bond to one counts as another species, and so as another step. Whether such a layer would form, or last at a process's temperature, isn't tested here.", "the_layer_alone_in_rev-vdW-DF2": {"copies_by_their_bonds": {"P to 1 Ir": 7}}, "known_errors": ["Against 9 binding energies of H, O and small molecules on Ru, Rh and Ir, derived from measurements, the mean absolute error was 0.33 eV (29% of the mean size) in rev-vdW-DF2, 0.49 (43%) in r²SCAN+rVV10, 0.33 (29%) in optB88-vdW and 0.29 (25%) in RPBE. In rev-vdW-DF2, all of them were too strong. RPBE's error is mostly that of NH₃ and two alkanes, which it binds too weakly or not at all. In rev-vdW-DF2, 7 differences between them of over 0.2 eV (0.61 on average) were 25% off, and 100% had the right sign. So rev-vdW-DF2 missed our pass mark (0.2 eV and 25%, with differences under 50% off and 85% right in sign). Trends between faces are barely tested. No measured case had a halogen, a precursor or a large ligand, or was on Mo or a compound.", "That check is of clean faces. Among spectators only two values were checked, water's binding among O on Ru and CO's barrier to burning among O on Rh (with 0.44 of a layer, against the measured 0.5), and the mean absolute error was 0.18 eV (20% of the mean size) in rev-vdW-DF2, 0.33 (37%) in r²SCAN+rVV10, 0.18 (21%) in optB88-vdW and 0.27 (30%) in RPBE. These are too few for a pass.", "A lower arrangement may exist. A fragment that is no step's reactant has seldom had such a start.", "Of 161 random states and tops on covered faces, a search twice as long from another seed found one lower by over 0.1 eV for 29 (18%), by 1.12 eV at most, and only a higher one for 25. It found one for 1 of the 2 that had none.", "In 14 random cases with no spin in the narrower cells, VASP's r²SCAN+rVV10 gave the saddles' heights over their two ends within 0.008 eV of this program's on average (1.0% of their mean size), and 0.04 eV at worst."], "search": "The learned potential PET-MAD relaxed 64 starts, and then 32 changes to the lowest. Some were set aside, as a spectator broke up (19 starts); it broke up (4 starts); a spectator rose out of contact with the slab (1 start); two spectators came within bonding distance (1 start). Another learned potential relaxed the lowest again. DFT relaxed 4 of the proposed structures.", "reaction": "2 HCl(g) + SiH4(g) → SiHCl2* + 2.5 H2(g)", "its_energy_eV": {"covered": {"rev-vdW-DF2": -1.81, "r²SCAN+rVV10": -2.26, "optB88-vdW": -1.77, "RPBE": -0.11, "range": "2.15 eV, 145% of their mean size (0.49 eV without RPBE)", "signs": "agree"}, "clean": {"rev-vdW-DF2": -3.3, "r²SCAN+rVV10": -3.62, "optB88-vdW": -3.23, "RPBE": -2.3}}, "rise_from_the_clean_face_eV": {"rev-vdW-DF2": 1.49, "r²SCAN+rVV10": 1.36, "optB88-vdW": 1.45, "RPBE": 2.18, "range": "0.82 eV, 51% of their mean size (0.13 eV without RPBE)", "signs": "agree"}, "in_rev-vdW-DF2": {"bonded": "Si to 1 Ir and 1 Si; H to 1 Si; Cl to 1 Si", "bonded_on_the_clean_face": "Si to 2 Ir; H to 1 Ir; Cl to 1 Si", "bonds_to_the_slab_Å": {"Si2–Ir(s)": [2.3], "Si2–Si(s)": [2.58], "H3–Si(s)": [1.75], "Cl4–Si(s)": [2.46]}, "own_bonds_Å": {"Cl1–Si2": 2.05, "Si2–H3": 1.65, "Si2–Cl4": 2.19}, "bader_charge_e": 0.0, "bader_charges_e": {"Cl1": -0.68, "Si2": 2.02, "H3": -0.67, "Cl4": -0.67}, "work_function_eV": {"the_layer_alone": 5.32, "with_it": 5.23}, "wavenumbers_cm-1": "72 103 138 142 166 234 261 395 574 736 1026 1483", "to_the_nearest_spectators_Å": ["H3–F(l) 2.42", "H3–F(l) 2.67", "Si2–F(l) 3.12"], "structure_Å": "Cl1 0.00 0.00 3.23; Si2 1.22 0.06 1.58; H3 2.09 -1.33 1.77; Cl4 2.81 1.32 2.39; Ir(s) 1.28 0.31 -0.70; Si(s) 2.18 -1.81 0.09; Si(s) 3.36 1.49 0.00; F(l) 1.59 -3.39 2.93; F(l) 4.35 -2.41 2.69; F(l) 0.15 2.89 2.38"}, "doubts": ["Some of these results are doubtful; see the notes after them."], "notes_on_the_results": {"doubts": ["In rev-vdW-DF2 4 of 5 starts of SiHCl2* on the clean face didn't stay as they were. The lowest of those became SiHCl* + Cl*, 0.48 eV below the given state, which may be short-lived."]}, "run_times": ["a search for a fragment's layers with the learned potential PET-MAD (144 atoms): 4,819 s on 16 vCPUs (AMD EPYC).", "anneals by molecular dynamics, and relaxations with a learned potential, and not DFT (124 atoms): 102 s on one shared H100.", "relaxations with a learned potential, and not DFT, 2 runs (124 to 128 atoms): 1 to 2 s each on one shared H100.", "rev-vdW-DF2 relaxation of a slab in our DFT code, 9 runs (124 to 128 atoms): 124 to 393 s each on 16 vCPUs (AMD EPYC, Intel Xeon).", "rev-vdW-DF2 single point on a slab in our DFT code, with a search for lower electronic states, 4 runs (124 to 128 atoms): 37 to 1,000 s each on 16 vCPUs (AMD EPYC, Intel Xeon).", "a search for a fragment's poses with the learned potential PET-MAD (100 atoms): 554 s on 16 vCPUs (AMD EPYC).", "a search for a fragment's poses among spectators with the learned potential PET-MAD (128 atoms): 771 s on 16 vCPUs (Intel Xeon).", "r²SCAN+rVV10 single point on a slab in our DFT code, with a search for lower electronic states, 2 runs (124 to 128 atoms): 168 to 262 s each on 16 vCPUs (AMD EPYC).", "optB88-vdW single point on a slab in our DFT code, with a search for lower electronic states, 2 runs (124 to 128 atoms): 43 to 70 s each on 16 vCPUs (AMD EPYC).", "RPBE single point on a slab in our DFT code, with a search for lower electronic states, 2 runs (124 to 128 atoms): 53 to 118 s each on 16 vCPUs (AMD EPYC, Intel Xeon).", "rev-vdW-DF2 force constants of an adsorbate by finite differences in our DFT code (128 atoms): 705 s on 16 vCPUs (AMD EPYC)."]}